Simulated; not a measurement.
{"formula": "Ca3Cu8Ga", "space_group": "R3m", "property": "relaxed structure and formation energy", "method": {"name": "r²SCAN", "program": "dft", "known_error": "On alloys and other crystals with few anions or none in our tests, it missed measured formation enthalpies by 0.05 eV per atom and volumes by 1.5% on average. Its competing phases and elements may have used any of our builds. Put on one zero, their energies agreed within 0.13 meV per atom in nine of ten, but about one magnetic run in fifty ended in another state."}, "notes": ["A learned potential took the relaxation's first steps, and DFT finished it. No distortion of lower symmetry was looked for, except any that an order of spins or orbitals brings, so the crystal may be unstable against one.", "The hull is built from a list of measured and predicted phases of these elements, in the same method. Most of those were relaxed by a learned potential and then loosely by DFT, which in a few left the potential's cell as it was.", "In our tests the cohesive energies of 22 transition metals missed by 0.4 eV per atom on average, and a compound carries its elements' errors in proportion.", "The states at the Fermi level are averaged over about 0.1 eV.", "A label such as Ca1 counts that element's sites, in the structure's order.", "The formation energy is relative to fcc Ca, fcc Cu and α-Ga.", "Our list of phases has no other structure of this formula, so none was compared."], "values": {"formation_energy_eV_per_atom": -0.094, "energy_above_hull_meV_per_atom": 96, "cohesive_energy_eV_per_atom": 3.45, "band_gap_eV": 0.0, "states_at_fermi_level_per_eV_per_atom": 0.43, "unenhanced_sommerfeld_coefficient_mJ_per_K2_per_mol_of_atoms": 1.02, "density_g_per_cm3": 6.09, "volume_Å3_per_atom": 15.86, "magnetic_order": "none", "dimensions_of_bonding": 3, "is_polar": true, "nearest_neighbours_Å": {"Cu–Cu": 2.52, "Cu–Ga": 2.86, "Ca–Cu": 2.87}, "neighbours": {"Ca1": "12 Cu (3 at 2.87, 3 at 2.97 and 6 at 3.05 Å), 3 Ga at 3.05 Å and 1 Ca at 3.27 Å", "Ca2": "12 Cu (3 at 3.00, 6 at 3.01 and 3 at 3.09 Å) and 4 Ca (3 at 3.23 and 1 at 3.27 Å)", "Ca3": "12 Cu (6 at 2.91, 3 at 3.04 and 3 at 3.27 Å), 1 Ga at 3.07 Å and 3 Ca at 3.23 Å", "Cu1": "6 Cu (3 at 2.52 and 3 at 2.55 Å), 3 Ga at 2.97 Å and 3 Ca at 2.97 Å [icosahedron]", "Cu2": "6 Cu (3 at 2.61 and 3 at 2.62 Å) and 6 Ca (3 at 3.00 and 3 at 3.04 Å) [icosahedron]", "Cu3": "6 Cu at 2.53 to 2.62 Å, 1 Ga at 2.86 Å and 5 Ca (2 at 3.01, 2 at 3.05 and 1 at 3.27 Å) [icosahedron]", "Cu4": "6 Cu (3 at 2.52, 2 at 2.58 and 1 at 2.61 Å), 4 Ca (1 at 2.87, 2 at 2.91 and 1 at 3.09 Å) and 2 Ga at 3.05 Å [icosahedron]", "Ga": "12 Cu (3 at 2.86, 3 at 2.97 and 6 at 3.05 Å) and 4 Ca (3 at 3.05 and 1 at 3.07 Å)"}, "lowest_mixture_of_other_formulas": [{"formula": "CaCu5", "space_group": "P6/mmm", "share_of_atoms": 0.6, "formation_energy_eV_per_atom": -0.115, "structure_is_from": "the Materials Project"}, {"formula": "Ca2Cu2Ga", "space_group": "Immm", "share_of_atoms": 0.25, "formation_energy_eV_per_atom": -0.297, "structure_is_from": "the Materials Project"}, {"formula": "Ca3Cu4Ga2", "space_group": "C2/m", "share_of_atoms": 0.15, "formation_energy_eV_per_atom": -0.309, "structure_is_from": "OQMD"}], "energy_above_that_mixture_meV_per_atom": 96}, "structure": {"cell": {"a": 5.1, "c": 25.346}, "sites": [["Ca", "3a", 0, 0, 0], ["Ca", "3a", 0, 0, 0.1291], ["Ca", "3a", 0, 0, 0.5148], ["Cu", "3a", 0, 0, 0.3177], ["Cu", "3a", 0, 0, 0.8185], ["Cu", "9b", 0.168, 0.832, 0.3996], ["Cu", "9b", 0.1686, 0.8314, 0.9031], ["Ga", "3a", 0, 0, 0.6358]], "relaxed_in": "r²SCAN", "before_relaxation": {"source": "a calculated one from the Alexandria database", "space_group": "R3m", "cell": {"a": 5.162, "c": 25.664}, "sites": [["Ca", "3a", 0, 0, 0], ["Ca", "3a", 0, 0, 0.129], ["Ca", "3a", 0, 0, 0.5151], ["Cu", "3a", 0, 0, 0.3181], ["Cu", "3a", 0, 0, 0.8189], ["Cu", "9b", 0.1676, 0.8324, 0.4], ["Cu", "9b", 0.1687, 0.8313, 0.9033], ["Ga", "3a", 0, 0, 0.6363]]}}, "notes_on_the_results": {"notes": ["No lower state came from starting with parallel spins."]}, "run_times": {"relaxation_and_ground_state": ["The learned potential PET-MAD, first guess at the structure, which DFT may not use (12 atoms): 16 s on 4 vCPUs (AMD EPYC).", "r²SCAN single point, 5 runs (12 atoms): from 18 s (196 k-points, light settings) to 49 s (196 k-points, spin-polarised, light settings) on 4 vCPUs (Intel Xeon), summing to 3.0 min.", "r²SCAN relaxation (12 atoms, 242 k-points, 4 steps): 8 s on 16 vCPUs (AMD EPYC).", "r²SCAN single point with band energies (12 atoms, 256 k-points, bands at 150 k-points): 26 s on 16 vCPUs (Intel Xeon).", "Together these used 22 vCPU-minutes."]}}